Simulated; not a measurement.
{"formula": "C8H16Cl2N4O2", "space_group": "P2_1", "property": "relaxed structure and formation energy", "method": {"name": "r²SCAN+rVV10", "program": "dft", "known_error": "On molecular and organic crystals with hydrogen in our tests, none with a Hubbard U, it put 14 formation energies 0.1 eV per atom below their measured enthalpies, and made volumes 5% too small, on average. Its competing phases and elements may have used any of our builds. Put on one zero, their energies agreed within 0.13 meV per atom in nine of ten, but about one magnetic run in fifty ended in another state."}, "notes": ["The hull is built from a list of measured and predicted phases of these elements, in the same method. Most of those were relaxed by a learned potential and then loosely by DFT, which in a few left the potential's cell as it was.", "The formation energy leaves out zero-point energy, which matters with so much hydrogen, and in our tests those of compounds rich in N–H bonds lay 0.06 to 0.19 eV per atom below their measured enthalpies.", "The cohesive energy is relative to free atoms, and not to free molecules.", "An organic compound can lie far above the hull and still keep, since its bonds change only over high barriers.", "The groups are judged by their atoms' distances, and leave out bonds to metals.", "A label such as C1 counts that element's sites, in the structure's order.", "The formation energy is relative to graphite, H₂ molecules, O₂ molecules, N₂ molecules and Cl₂ molecules.", "Our list of phases has no other structure of this formula, so none was compared.", "In a crystal of molecules, the gap in r²SCAN+rVV10 was typically 35 to 45% narrower than by G₀W₀ in our tests."], "structure": {"cell": {"a": 6.748, "b": 6.519, "c": 13.076, "beta": 92.42}, "sites": [["C", "2a", 0.0634, 0.0112, 0.3071], ["C", "2a", 0.2283, 0.1102, 0.2497], ["C", "2a", 0.3078, 0.0342, 0.6718], ["C", "2a", 0.3388, 0.0582, 0.9889], ["C", "2a", 0.385, 0.0153, 0.4052], ["C", "2a", 0.3997, 0.0688, 0.0906], ["C", "2a", 0.4135, 1, 0.2914], ["C", "2a", 0.4032, 0.5527, 0.8524], ["H", "2a", 0.0121, 0.8686, 0.2711], ["H", "2a", 0.0614, 0.6115, 0.6794], ["H", "2a", 0.0313, 0.0705, 0.9273], ["H", "2a", 0.0503, 0.0248, 0.7358], ["H", "2a", 0.0964, 0.0275, 0.468], ["H", "2a", 0.1588, 0.8008, 0.4212], ["H", "2a", 0.24, 0.2746, 0.2662], ["H", "2a", 0.2811, 0.1737, 0.626], ["H", "2a", 0.2801, 0.8997, 0.623], ["H", "2a", 0.2979, 0.6623, 0.8817], ["H", "2a", 0.3438, 0.3978, 0.8635], ["H", "2a", 0.4044, 0.8386, 0.2672], ["H", "2a", 0.4055, 0.1719, 0.4327], ["H", "2a", 0.4221, 0.0431, 0.9206], ["H", "2a", 0.4624, 0.0303, 0.6995], ["H", "2a", 0.4732, 0.9088, 0.452], ["O", "2a", 0.1888, 0.0306, 0.7589], ["O", "2a", 0.4157, 0.5929, 0.7453], ["N", "2a", 0.0694, 0.0899, 0.0796], ["N", "2a", 0.1392, 0.0716, 0.9881], ["N", "2a", 0.1691, 0.9599, 0.4087], ["N", "2a", 0.2287, 0.0858, 0.1404], ["Cl", "2a", 0.1636, 0.4976, 0.4378], ["Cl", "2a", 0.2356, 0.5832, 0.1411]], "relaxed_in": "r²SCAN+rVV10", "before_relaxation": {"source": "a measured one from the Crystallography Open Database", "space_group": "P2_1", "cell": {"a": 6.779, "b": 6.603, "c": 13.244, "beta": 91.48}, "sites": [["C", "2a", 0.0612, 0, 0.3083], ["C", "2a", 0.2239, 0.1025, 0.2509], ["C", "2a", 0.3058, 0.0292, 0.6764], ["C", "2a", 0.3317, 0.057, 0.9917], ["C", "2a", 0.3816, 0.0058, 0.4025], ["C", "2a", 0.3925, 0.0646, 0.0913], ["C", "2a", 0.4084, 0.9936, 0.2894], ["C", "2a", 0.4101, 0.5492, 0.8543], ["H", "2a", 0.0138, 0.8762, 0.2732], ["H", "2a", 0.0515, 0.5927, 0.6817], ["H", "2a", 0.0572, 0.0658, 0.9374], ["H", "2a", 0.0769, 0.0679, 0.7503], ["H", "2a", 0.1093, 0.0199, 0.4595], ["H", "2a", 0.1547, 0.8134, 0.4211], ["H", "2a", 0.2311, 0.2492, 0.2694], ["H", "2a", 0.2739, 0.1493, 0.6357], ["H", "2a", 0.2755, 0.907, 0.6371], ["H", "2a", 0.3182, 0.6481, 0.8839], ["H", "2a", 0.3554, 0.412, 0.8648], ["H", "2a", 0.4038, 0.8488, 0.2674], ["H", "2a", 0.4072, 0.144, 0.4287], ["H", "2a", 0.4124, 0.0458, 0.9344], ["H", "2a", 0.4466, 0.0306, 0.6954], ["H", "2a", 0.4672, 0.9079, 0.4395], ["O", "2a", 0.1925, 0.0304, 0.7649], ["O", "2a", 0.4219, 0.5867, 0.748], ["N", "2a", 0.0632, 0.085, 0.0842], ["N", "2a", 0.1327, 0.0687, 0.9924], ["N", "2a", 0.1664, 0.9496, 0.4079], ["N", "2a", 0.2229, 0.0799, 0.1424], ["Cl", "2a", 0.1677, 0.4904, 0.44], ["Cl", "2a", 0.2349, 0.5757, 0.1379]]}}, "values": {"formation_energy_eV_per_atom": -0.273, "energy_above_hull_meV_per_atom": 264, "cohesive_energy_eV_per_atom": 4.23, "band_gap_eV": 3.75, "gap_is_direct": false, "least_direct_gap_eV": 3.76, "density_g_per_cm3": 1.57, "volume_Å3_per_atom": 8.98, "magnetic_order": "none", "covalent_groups_of_non_metals_per_formula_unit": {"C7H12N4O": 1, "CH4O": 1}, "dimensions_of_bonding": 0, "is_polar": true, "nearest_neighbours_Å": {"H–O": 0.97, "H–N": 1.03, "C–H": 1.08, "N–N": 1.31, "C–N": 1.35, "C–O": 1.4, "H–Cl": 1.98}, "neighbours": {"C1 and C5": "2 H at 1.09 Å (110 to 111° apart), 1 C at 1.51 Å and 1 N at 1.50 to 1.52 Å (C–C–N 100 to 102°)", "C2": "1 H at 1.10 Å, 1 N at 1.44 Å and 2 C at 1.51 and 1.52 Å", "C3": "3 H (1 at 1.09 and 2 at 1.10 Å) and 1 O at 1.42 Å", "C4": "1 H at 1.08 Å, 1 N at 1.35 Å and 1 C at 1.38 Å (N–C–C 105°)", "C6": "1 N at 1.35 Å and 2 C at 1.38 and 1.50 Å", "C7": "1 H at 1.10 Å, 1 O at 1.40 Å and 2 C at 1.51 and 1.52 Å", "C8": "2 H at 1.09 and 1.10 Å (108° apart), 1 O at 1.43 Å and 1 C at 1.50 Å (O–C–C 113°)", "H1, H2, H7, H8, H9, H10, H11, H12, H13, H14, H15 and H16": "1 C at 1.08 to 1.10 Å", "H3 and H6": "1 N at 1.05 Å, facing 1 Cl at 1.98 to 1.99 Å (N–H···Cl 158 to 174°)", "H4": "1 O at 0.97 Å, facing 1 Cl at 2.59 Å (O–H···Cl 122°)", "H5": "1 N at 1.03 Å, facing 1 Cl at 2.19 Å (N–H···Cl 143°)", "O1": "1 H at 0.97 Å and 1 C at 1.42 Å", "O2": "2 C at 1.40 and 1.43 Å (110° apart)", "N1": "2 N at 1.31 Å (104° apart)", "N2": "1 H at 1.05 Å, 1 N at 1.31 Å and 1 C at 1.35 Å (N–N–C 113°)", "N3": "2 H at 1.03 and 1.05 Å (105° apart) and 2 C at 1.50 and 1.52 Å (C–N–C 110°)", "N4": "1 N at 1.31 Å and 2 C at 1.35 and 1.44 Å", "Cl1 and Cl2": "1 H at 1.98 to 1.99 Å"}, "lowest_mixture_of_other_formulas": [{"formula": "NH4Cl", "space_group": "P-43m", "share_of_atoms": 0.375, "formation_energy_eV_per_atom": -0.706, "structure_is_from": "the Materials Project"}, {"formula": "C", "share_of_atoms": 0.234}, {"formula": "NH3·H2O", "space_group": "Pbca", "share_of_atoms": 0.219, "formation_energy_eV_per_atom": -0.675}, {"formula": "NH4CH2O2N", "space_group": "Ibam", "share_of_atoms": 0.172, "formation_energy_eV_per_atom": -0.731, "structure_is_from": "the Materials Project"}], "energy_above_that_mixture_meV_per_atom": 264}, "measured": ["Measured at 100 K: a = 6.779 Å, b = 6.603 Å, c = 13.244 Å and β = 91.48° (Oliva et al., Organic letters, 2008; COD 1504613). The relaxed volume is 3.0% smaller. In the measured cell, the relaxed fractional coordinates put every atom but H within 0.10 Å of its measured place, and every H within 0.42 Å. A measured place of H is often rough, above all where it was found with X-rays, which hardly see H and put it too near the atom that it is bonded to."], "notes_on_the_results": {"notes": ["DFT reaches this structure both by itself and after a learned potential has taken the relaxation's first steps. No distortion of lower symmetry was looked for, except any that an order of spins or orbitals brings, so the crystal may be unstable against one.", "The strongest bonds, judged by their lengths, form separate C₇H₁₂ON₄ and CH₄O groups and single Cl atoms, and the shortest contact between those is H–Cl at 1.98 Å. Between atoms other than H it is N–Cl at 2.98 Å.", "No moments survive from a start with parallel spins.", "The band gap is indirect, from a point near k = (0.21, 0.17, 0.28) to the zone-boundary point k = (0.5, 0, 0). The least direct gap lies at the zone-boundary point k = (0.5, 0, 0). Here k is in the reciprocal axes of the conventional cell."]}, "run_times": {"relaxation_and_ground_state": ["The learned potential PET-MAD, first guess at the structure, which DFT may not use (64 atoms): 41 s on 4 vCPUs (AMD EPYC).", "r²SCAN+rVV10 single point, 2 runs (64 atoms, 18 k-points, spin-polarised): 17 to 19 s each on 16 vCPUs (AMD EPYC).", "r²SCAN+rVV10 relaxation, 4 runs (64 atoms): from 14 s (12 k-points, 3 steps) to 62 s (18 k-points, 15 steps) on 16 vCPUs (AMD EPYC), summing to 2.0 min.", "r²SCAN+rVV10 single point with band energies, 3 runs (64 atoms, 18 k-points): from 20 s (bands at 30 k-points) to 31 s (bands at 58 k-points) on 16 vCPUs (AMD EPYC), summing to 74 s.", "Together these used 65 vCPU-minutes."]}}